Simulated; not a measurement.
{"formula": "CdGa2Se4", "space_group": "I-4", "property": "surface energy and band edges", "of": {"face": "(1 1 2)", "terminations": ["1.5 Se (out of 2 Se), with CdGa2 at 2.41 Å beneath it as cut", "Se, with 0.5 Se (out of 2 Se) at 0.10 Å and Se at 0.34 Å beneath it as cut"]}, "method": {"name": "r²SCAN+rVV10 on a slab, with HSE06 for the band edges that are marked so", "program": "dft", "known_error": "In our tests on ten faces, ionisation energies were on average 0.4 eV off in HSE06 and 0.8 in r²SCAN, and up to 1.1 and 1.7 too low (MgO), and seven faces' affinities 0.3 and 0.4 eV off on average, and up to 0.9 and 1.2; the surface energy is untested."}, "notes": ["The band edges are the crystal's own, and leave out the face's states in the gap, which either side may hold.", "The cut isn't flat, but goes round some atoms.", "The slab's two sides differ, so its energy and stress are their means, and any pair of numbers is in the order of the terminations.", "The slab is bare and stoichiometric. A learned potential (PET-OMat) chose its cut and starting positions, from which r²SCAN+rVV10 relaxed it, with its middle held. A reconstruction may have been missed.", "The remaining notes are on the crystal's structure and ground state.", "The gap in r²SCAN+rVV10 is typically 20 to 30% too narrow, by our tests."], "caution": "Some of these results are doubtful; see the notes after them.", "structure": {"cell": {"a": 5.764, "c": 10.745}, "sites": [["Cd", "2a", 0, 0, 0], ["Ga", "2b", 0, 0, 0.5], ["Ga", "2c", 0, 0.5, 0.25], ["Se", "8g", 0.2399, 0.2251, 0.3611]], "relaxed_in": "r²SCAN+rVV10", "starting_structure": "a measured one from the Crystallography Open Database", "slab": {"atoms": 84, "thickness_A": 19.5, "surface_cell": {"a": 8.15, "b": 13.49, "gamma": 90.0}}}, "values": {"mean_surface_energy_J_per_m2": 0.76, "ionisation_energy_eV": [6.53, 6.72], "electron_affinity_eV": [4.57, 4.76], "ionisation_energy_hse06_eV": [6.84, 7.02], "electron_affinity_hse06_eV": [4.4, 4.58], "filled_surface_states_above_valence_top_eV": 0.55, "mean_tensile_surface_stress_averaged_over_directions_N_per_m": 0.6, "outer_atoms_move_out_from_slab_middle_A": [{"Se": {"least": -0.4, "greatest": -0.1}}, {"Se": {"least": -0.28, "greatest": -0.1}}]}, "ground_state": {"method": "r²SCAN+rVV10", "program": "dft", "energy_above_hull_meV_per_atom": 0, "magnetic_order": "none"}, "notes_on_the_results": {"notes": ["Relaxing forms new Se–Se bonds of 2.35 Å.", "It moves Cd atoms by up to 1.9 Å, so the values are of a face that has rearranged, and may no longer end as it was cut.", "The cut breaks 4.5 Cd–Se (2.64 Å) and 3.6 Ga–Se (2.41 to 2.42 Å) bonds per nm², for the two new faces together.", "The remaining notes are on the crystal's structure and ground state.", "Only estimates put some other structures of this formula higher, so one may still be lower. They rest partly on a stored DFT result in the DFT code's r²SCAN+D4, shifted by a fit to the scale of the DFT code's r²SCAN+rVV10, and partly on a structure that a learned potential relaxed, and DFT didn't."]}, "run_times": {"this_property": ["The learned potential PET-OMat, first guess at the structure, which DFT may not use (7 atoms): 10 s on 4 vCPUs (Intel Xeon).", "The learned potential PET-OMat, screening and relaxations of candidate slabs, 6 runs (at most 128 atoms): from 60 s (1 face) to 3.5 min (13 faces) on 16 vCPUs, summing to 9.6 min.", "r²SCAN+rVV10 single point, 17 runs: from 10 s (7 atoms, 64 k-points) to 15 min (63 atoms, 8 k-points, cell with vacuum) on 4 vCPUs, summing to 35 min.", "r²SCAN+rVV10 single point, 19 runs: from 20 s (7 atoms, 1,296 k-points) to 7.9 min (84 atoms, 35 k-points, cell with vacuum) on 16 vCPUs, summing to 42 min.", "r²SCAN+rVV10 single point, 2 runs: 6 s (14 atoms, 660 k-points) and 18 s (126 atoms, 20 k-points, cell with vacuum) on one H100 GPU.", "r²SCAN+rVV10 relaxation in a fixed cell, 6 runs (cell with vacuum): from 60 s (63 atoms, 6 k-points, 7 steps) to 3.1 min (84 atoms, 4 k-points, 6 steps) on 16 vCPUs, summing to 9.5 min.", "r²SCAN+rVV10 single point with band energies, 3 runs (cell with vacuum): from 1.7 min (42 atoms, 8 k-points, bands at 18 k-points) to 9.5 min (84 atoms, 6 k-points, bands at 17 k-points) on 16 vCPUs, summing to 15 min.", "r²SCAN+rVV10 single point with band energies (7 atoms, 4×4×4 k-mesh, bands at 1 k-point): 5 s on 4 vCPUs (Intel Xeon 6975P-C).", "HSE06 single point (7 atoms, 4×4×4 k-mesh): 20 s on 16 vCPUs (AMD EPYC).", "HSE06 single point, 3 runs (cell with vacuum): from 2.1 min (28 atoms, 6 k-points) to 2.5 min (56 atoms, 2 k-points) on 16 vCPUs (Intel Xeon), summing to 6.9 min.", "Together these used 25 vCPU-hours and 24 s of an H100.", "These runs were for 9 cuts of its faces together."]}}